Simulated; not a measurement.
{"formula": "BaAuZn2P", "space_group": "I4mm", "property": "Bader charges", "method": {"name": "r²SCAN, with Bader's analysis of the density", "program": "our DFT code", "known_error": "In our tests on over 100 crystals, our DFT code's and VASP's mean charges of an element differed by 0.01 e in the median, and by about 0.3 e at most, in perchlorates, where our DFT code's match a calculation with all the electrons."}, "notes": ["A Bader charge is not an oxidation state: in a salt it's usually smaller, and in an alloy it also counts how the atoms share the space.", "Our own script averages the atoms' charges, and gives any maximum of the density on a bond between two like atoms of a non-metal or metalloid to those atoms.", "Electrons between the atoms, as in an electride, count as an atom's unless the density has a maximum there.", "The values leave out spin–orbit coupling."], "structure": {"cell": {"a": 4.353, "c": 11.256}, "sites": [["Ba", "2a", 0, 0, 0], ["Au", "2a", 0, 0, 0.3679], ["Zn", "4b", 0, 0.5, 0.2426], ["P", "2a", 0, 0, 0.6052]], "relaxed_in": "r²SCAN", "starting_structure": "a calculated one from the Open Quantum Materials Database"}, "values": {"mean_charges_e": {"Ba": 1.31, "Au": -0.97, "Zn": 0.39, "P": -1.13}, "mean_basin_volumes_Å3": {"Ba": 24.7, "Au": 26.1, "Zn": 15.5, "P": 24.8}}, "ground_state": {"method": "r²SCAN", "program": "our DFT code", "energy_above_hull_meV_per_atom": 79, "magnetic_order": "none"}, "run_times": {"this_property": ["Our DFT code, r²SCAN single point with Bader charges (5 atoms, 864 k-points): 18 s on 4 vCPUs (AMD EPYC)."]}}